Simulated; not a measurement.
{"formula": "Sm2Be2GeO7", "space_group": "P-42_1m", "property": "Pockels effect", "method": {"name": "r²SCAN perturbation theory for χ⁽²⁾, the Raman tensors, the Born charges and the vibrations at Γ, in a clamped cell at 0 K and at low optical frequency", "program": "Our DFT code for the response and the vibrations for the crystal's structure, with our own scripts for combining those by Veithen, Gonze and Ghosez's formula", "known_error": "In our tests on ten bulk crystals with gaps over 1.5 eV in r²SCAN, a main entry was typically 16% from the measured one and 0.6 to 1.3 times it, but three or four times off against films of AlN and GaN, and other entries were rougher."}, "notes": ["r is in Voigt's notation, with x, y and z along a, b and c. Symmetry gives the entries that aren't listed, and all change sign in the inverted crystal.", "Each largest value is over all polarisations of the light and directions of the field. The field's sense, which isn't given, is the one that makes r positive, and its parts' signs follow that.", "A field E changes the refractive index n by −n³rE/2.", "A direction in square brackets is a lattice vector's.", "The tests that give the known error had no compound of Sm.", "The remaining notes are on the crystal's structure and ground state.", "Sm is calculated as trivalent, with its 4f electrons held in the core, so their moment and levels are left out. Its PAW file is pslibrary's, regenerated with an added f projector that was set by agreement with VASP.", "Sm's empty 4f level may really lie below the conduction band, and narrow the gap.", "The gap in r²SCAN is usually too narrow, unless a real 4f level lies inside it."], "values": {"largest_r_pm_per_V": 0.11, "largest_n3r_pm_per_V": 0.82, "largest_n3r_over_the_permittivity_along_the_field_pm_per_V": 0.09, "of_the_largest_r": {"light_polarised": "along [110]", "field": "along c", "electrons_part_pm_per_V": 0.09, "ions_part_pm_per_V": 0.02, "clamped_permittivity_along_the_field": 9.58, "vibrations_that_give_most": [{"frequency_cm-1": 385, "part_pm_per_V": 0.23, "kinetic_energy": "94% on O"}, {"frequency_cm-1": 194, "part_pm_per_V": -0.19, "kinetic_energy": "60% on Sm, 21% on Ge and 19% on O"}, {"frequency_cm-1": 217, "part_pm_per_V": -0.15, "kinetic_energy": "66% on Sm, 22% on Ge and 12% on O"}]}, "r_pm_per_V": {"r63": -0.11, "r41": -0.05}, "electrons_parts_pm_per_V": {"r63": -0.09, "r41": -0.1}, "ions_parts_pm_per_V": {"r63": -0.02, "r41": 0.05}, "refractive_indices_for_light_polarised": {"across c": 1.931, "along c": 1.883}}, "structure": {"cell": {"a": 7.504, "c": 4.849}, "sites": [["Sm", "4e", 0.1589, 0.6589, 0.4955], ["Be", "4e", 0.3659, 0.8659, 0.0434], ["Ge", "2a", 0, 0, 0], ["O", "2c", 0, 0.5, 0.8239], ["O", "4e", 0.358, 0.858, 0.7183], ["O", "8f", 0.0789, 0.1724, 0.7911]], "relaxed_in": "r²SCAN", "starting_structure": "a measured one from the Crystallography Open Database"}, "ground_state": {"method": "r²SCAN", "program": "our DFT code", "energy_above_hull_meV_per_atom": 0, "magnetic_order_without_4f_moments": "none"}, "notes_on_the_results": {"notes": ["The electrons' response keeps r²SCAN's own gap, which is about 5.3 eV on its k-mesh, though a mesh can miss the band edges. The cell is clamped, as above its acoustic resonances, so the part that a piezoelectric strain adds is left out.", "The product n³r is largest for about the same light and field as r.", "The ratio of n³r to the clamped permittivity along the field is largest for about the same light and field as r.", "The largest r is a small remainder of larger parts that nearly cancel, so in proportion it's less sure than usual, and may depend much on the structure.", "The structure was relaxed with older ones, and in this build has forces of up to 0.05 eV/Å. That build's file for Sm also holds the 4f electrons in the core. It would give a slightly different structure, which could change the smaller entries, but all the values are for the printed structure."]}, "run_times": {"this_property": ["Our DFT code, r²SCAN DFPT Γ-point phonons, permittivity and Born charges with their ground state (24 atoms, 45 k-points, further k-points of its own for the field's response): 96 s on 16 vCPUs (Intel Xeon).", "Our DFT code, r²SCAN DFPT Raman tensors and χ⁽²⁾ with their ground state (24 atoms, 16 k-points, further k-points of its own for the field's response): 2.3 min on 16 vCPUs (Intel Xeon).", "Together these used 63 vCPU-minutes."]}}